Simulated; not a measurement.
{"formula": "MgHg2CdSe4", "space_group": "I-42m", "property": "dielectric response", "method": {"name": "r²SCAN perturbation theory for the field, and r²SCAN+rVV10 finite displacements for the vibrations, at 0 K", "program": "dft", "known_error": "In our tests against measurements, in r²SCAN, electronic permittivities of main-group and closed-shell compounds were typically 4% too high (65 crystals), and static ones under 20 were 4% off (85, mostly measured at room temperature)."}, "notes": ["In our tests on crystals that have gaps under 1.5 eV and no Pb or Bi, the electronic permittivity was up to 40% off.", "The indices and the reflectance, at normal incidence, hold well below the gap and above the vibrations, and the polarisability is by Clausius and Mossotti's relation. A single permittivity is a mean over directions, and the single index and the reflectance follow from the mean electronic permittivity. The principal indices are listed lowest first, and the birefringence is their spread.", "Tensors have x along a and y in the plane of a and b, and a Born tensor is that of the atom at its site's listed position, with a row for each direction of the field.", "The listed frequencies are harmonic, at Γ and transverse, with each degenerate set given once. Stability away from Γ wasn't calculated.", "The static permittivity is for a cell that keeps its shape, so it leaves out any part from a piezoelectric strain.", "The values leave out spin–orbit coupling.", "The remaining notes are on the crystal's structure and ground state.", "Without spin–orbit coupling, a narrow gap in r²SCAN+rVV10 of a compound of Sb, Te, Hg or Tl can be too wide as well as too narrow."], "caution": "Some of these results are doubtful; see the notes after them.", "values": {"static_permittivity": 15.1, "electronic_permittivity": 7.71, "ionic_permittivity": 7.42, "refractive_index": 2.78, "principal_refractive_indices": [2.732, 2.798, 2.798], "birefringence": 0.066, "reflectance_below_the_gap": 0.221, "electronic_polarisability_Å3_per_formula_unit": 37.0, "static_permittivity_tensor": [[16.5, 0, 0], [0, 16.5, 0], [0, 0, 12.4]], "electronic_permittivity_tensor": [[7.83, 0, 0], [0, 7.83, 0], [0, 0, 7.47]], "born_charges_e": [{"site": "Mg", "mean": 1.89, "tensor": [[1.82, 0, 0], [0, 1.82, 0], [0, 0, 2.03]]}, {"site": "Hg", "mean": 2.78, "tensor": [[2.89, -0.18, 0], [0.18, 2.89, 0], [0, 0, 2.56]]}, {"site": "Cd", "mean": 2.27, "tensor": [[2.16, 0, 0], [0, 2.16, 0], [0, 0, 2.48]]}, {"site": "Se", "mean": -2.43, "tensor": [[-2.44, 0.25, -0.03], [0.25, -2.44, -0.03], [0, 0, -2.41]]}], "infrared_active_frequencies_cm-1": [26, 46, 62, 118, 129, 151, 174, 180, 280, 281], "permittivity_that_each_adds": [2.6, 0.37, 0.1, 0.91, 1.08, 1.26, 0.39, 0.08, 0.22, 0.39], "other_optical_frequencies_cm-1": [20, 163, 167, 172, 181], "highest_polar_longitudinal_frequency_cm-1": 294}, "structure": {"cell": {"a": 6.097, "c": 12.075}, "sites": [["Mg", "2a", 0, 0, 0], ["Hg", "4d", 0, 0.5, 0.25], ["Cd", "2b", 0, 0, 0.5], ["Se", "8i", 0.2445, 0.2445, 0.1208]], "relaxed_in": "r²SCAN+rVV10", "starting_structure": "a calculated one from the Alexandria database"}, "ground_state": {"method": "r²SCAN+rVV10", "program": "dft", "energy_above_hull_meV_per_atom": 28, "magnetic_order": "none"}, "notes_on_the_results": {"notes": ["The least direct gap is only 0.64 eV in r²SCAN, whose gaps are usually too narrow, so the electronic permittivity and the figures that follow from it may be too large. In our tests r²SCAN's ε∞ was 7% above measurement in GaAs, but 29% in Cu₂O, whose band edge has d states.", "Of the 7.42 that the ions add to the mean permittivity, 2.60 comes from the vibration at 26 cm⁻¹ (kinetic energy 36% Hg, 31% Cd and 29% Se), 1.26 from that at 151 cm⁻¹ (80% Se and 17% Hg) and 1.08 from that at 129 cm⁻¹ (42% Se, 28% Cd and 24% Hg). The polar vibrations' mean frequency, weighted by what each adds and taken over inverse squares, is 41 cm⁻¹.", "The lowest optical vibration's kinetic energy is 88% Hg and 12% Se, and the highest one's 81% Mg and 19% Se."]}, "run_times": {"this_property": ["r²SCAN+rVV10 finite-difference Γ-point phonons with their ground state, 2 runs (8 atoms): 82 s (200 k-points) and 4.2 min (800 k-points) on 16 vCPUs (AMD EPYC).", "r²SCAN DFPT permittivity and Born charges with their ground state (8 atoms, 200 k-points, further k-points of its own for the field's response): 44 s on 16 vCPUs (AMD EPYC).", "Together these used 1.7 vCPU-hours."]}}